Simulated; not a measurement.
{"formula": "RbK2IF8", "space_group": "I-4m2", "property": "orbital make-up of the electronic states", "method": {"name": "r²SCAN, with Löwdin's projections of the states", "program": "our DFT code", "known_error": "In our tests on 61 crystals, our DFT code and VASP agreed within 0.05 eV on a centre and 1 point on a share nine times in ten, but another choice of orbitals often changes a share by 10 to 60% of itself, and typically moves a centre by 0.1 eV, or by 0.3 for an early metal's d and 0.7 for a metal's p."}, "notes": ["Our DFT code projects the states on free atoms' orbitals, made orthogonal by Löwdin's method, and our own script averages over energy, so counts and shares are approximate.", "A shell's centre is the mean energy of the middle 80% of its filled states, over all its element's atoms, and its marks are the means around their 10% and 90% points. Its count includes its share of the bonds, so a formally empty shell has one too.", "What a shell has below the lowest energy that is counted, as in the 2s bands of N, O and F, is left out, so its count can be short.", "Energies are from the valence-band top, and states are counted down to −12 eV, or −17 for Rb 4p and K 3p. A shell may have gaps between its marks, so its centre is a mean and needn't be a level. Weight in a distant band can pull a mark far out, and the centre too.", "The shares of the highest filled and the lowest empty state are means over any states that are degenerate with them. Those within 0.3 eV can differ, since a flatter band nearby can outweigh that state.", "The rest of the states lies in shells that aren't named, such as most elements' outer s, or in no orbital, as between the atoms. Most metals' empty p shells aren't projected on, so their neighbours' counts and shares take in part of that weight.", "These states are calculated without spin–orbit coupling, which would split I 5p and Rb 4p.", "The remaining notes are on the crystal's structure and ground state.", "The gap of a halide in r²SCAN is typically 25 to 35% too narrow, by our tests.", "With spin–orbit coupling a gap in r²SCAN is usually too narrow, so it needn't be nearer the real one than the gap without."], "values": {"filled_shells": {"Rb 4p": {"electrons_per_atom": 6.0, "centre_eV": -7.31, "lower_mark_eV": -7.4, "upper_mark_eV": -6.5}, "K 3p": {"electrons_per_atom": 6.0, "centre_eV": -10.24, "lower_mark_eV": -10.3, "upper_mark_eV": -10.1}, "I 5p": {"electrons_per_atom": 1.8, "centre_eV": -5.67, "lower_mark_eV": -5.7, "upper_mark_eV": -5.6}, "F 2p": {"electrons_per_atom": 5.6, "centre_eV": -2.11, "lower_mark_eV": -4.3, "upper_mark_eV": -0.9}}, "shares_within_0.3_eV_of_the_valence_band_top_percent": {"F 2p": 79, "the rest": 21}, "shares_within_0.3_eV_of_the_conduction_band_bottom_percent": {"I 5p": 56, "F 2p": 32, "the rest": 12}, "shares_of_the_highest_filled_state_percent": {"F 2p": 79, "the rest": 21}, "shares_of_the_lowest_empty_state_percent": {"I 5p": 50, "F 2p": 29, "the rest": 20}}, "structure": {"cell": {"a": 5.91, "c": 11.932}, "sites": [["Rb", "2a", 0, 0, 0], ["K", "2b", 0, 0, 0.5], ["K", "2c", 0, 0.5, 0.25], ["I", "2d", 0, 0.5, 0.75], ["F", "16j", 0.206, 0.2897, 0.6471]], "relaxed_in": "r²SCAN", "starting_structure": "a calculated one from the Alexandria database"}, "ground_state": {"method": "r²SCAN", "program": "our DFT code", "energy_above_hull_meV_per_atom": 41, "magnetic_order": "none"}, "notes_on_the_results": {"notes": ["The highest energy at which Rb 4p holds most of the states is −7.18 eV, and the next band begins 1.45 eV above that. The highest energy at which K 3p holds most of the states is −10.08 eV, and the next band begins 2.65 eV above that."]}, "run_times": {"this_property": ["Our DFT code, r²SCAN single point with density of states (12 atoms, 5×5×5 k-mesh, 11×11×11 k-mesh for the density of states): 18 s on 16 vCPUs (Intel Xeon)."]}}